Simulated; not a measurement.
{"material": "amorphous SiO₂/largely crystalline HfO₂ with an oxide layer of 50% Hg and 50% Ta", "family": "dipole layers between amorphous silica and largely crystalline hafnia", "design": {"dopant": "Hg", "codopant": "Ta", "share": 50}, "added_cations_1e14_per_cm2": {"Hg": 3.63, "Ta": 3.63}, "method": "Learned potentials made this structure. NEP89 quenched the two films, and PET-MAD relaxed them, and then, with every mass set to 25 u, melted the middle of the stack at 5000 K, held it at 3200 K for 4.5 ps, cooled it to 1400 K in 9 ps and then to 100 K, and relaxed it. r²SCAN at 500 eV (PAW, Γ point, dipole correction) then relaxed it for up to 12 steps, towards 0.12 eV/Å. Atoms tagged 0 stayed where the potentials put them, and those tagged 2 moved as one body. The undoped stacks' and crystalline oxides' values were calculated beforehand in the DFT code, with the same PAW files. A threshold shift is the vacuum step of a blank, which is the same stack with a layer of HfO₂, less this stack's.", "check_against_measurements": "This method missed its check: for six elements, differences between mean shifts were 0.32 V off, where 0.25 was allowed and predicting no change gives 0.44. That supports a large change's direction, and not its size. The other quantities are unchecked. No measured shift was compared for Hg.", "limits": "There is no silicon channel, gate metal or fixed charge, and the layer was put at the interface by hand. The potentials have no explicit long-range electrostatics. PET-MAD's energies favour large dipoles more than r²SCAN's do, so it probably exaggerates differences between layers. The slab's free faces can set its gap. The melt's height is fixed by an assumed volume for each oxide, which the added thickness mostly repeats.", "note": "This is one small glass. Its step scatters from glass to glass by 0.6 to 1.2 V, depending on the layer, so only the mean of many is a prediction. A state's shares are as the DFT code divides it among the atoms, and another division would give other shares.", "zero_of_the_shifts": "The blank only adds HfO₂ to HfO₂, which should shift nothing, yet its vacuum step lies 0.26 ± 0.05 V from that of the stack with no layer, for an unknown cause. So the zero of these shifts is unsure by about that much, and those from the blank were mostly more negative than the measured ones.", "r2SCAN": {"vacuum_step_hafnia_less_silica_eV": -1.455, "slab_gap_eV": 2.965, "highest_filled_state_shares": {"Si": 0.0, "O": 0.94, "Hf": 0.03, "Ta": 0.0, "Hg": 0.03}, "lowest_empty_state_shares": {"Si": 0.01, "O": 0.51, "Hf": 0.04, "Ta": 0.04, "Hg": 0.4}, "threshold_shift_V": -0.15, "largest_force_left_eV_per_angstrom": 0.604, "dopants": {"Hg": {"effective_coordination_number": 2.22, "oxygen_bond_angstrom": 2.055, "share_of_its_oxygens_on_Si": 0.22, "share_of_its_oxygens_on_Hf": 0.67}, "Ta": {"effective_coordination_number": 5.13, "oxygen_bond_angstrom": 1.951, "share_of_its_oxygens_on_Si": 0.19, "share_of_its_oxygens_on_Hf": 0.71}}, "Si_O_Si_bridges": 44, "oxygens_on_one_Si": 8, "O_O_bonds": 0}, "structure_from_the_learned_potentials": {"cell_angstrom": [10.5, 10.5, 30.0], "elements": "Si Si O O Si O O Si O Si Si Si O O O O Si Si O O O O Si O O O O O Si O Si O O O O O Si O Si O Si O O O O O O O O O Si O Si Si Si Si O Si O O O O O Si Si O O O O O O Si O Hf O Hf O O O O O O O O O Hf O Hf Hf O O O O O O Hf Hf O Hf Hf O O O O O O Hf Hf O Hf Hf Hf O O Hf O Hf O O Hf O Hf O O Hf Hf O Hf O O O O O O Hf O O O O Hf O Hf O O O O O O Ta O O O Hg O Hg O Hg O Ta Ta O O Hg O O Ta", "tags": "0110000100011010001011010101101001010110101110000001011100011110110101012221211111212112122112121111211222211121222122222222121122211122112211111111111111111111111111", "positions_angstrom": [[4.136, 7.156, 6.602], [8.182, 0.121, 12.717], [9.102, 5.041, 10.915], [8.192, 3.64, 8.921], [0.783, 10.255, 6.254], [3.46, 0.611, 9.287], [5.888, 6.121, 8.821], [4.25, 6.251, 11.914], [10.328, 5.417, 8.199], [1.398, 2.364, 6.748], [1.23, 7.497, 6.174], [4.621, 5.462, 14.701], [0.629, 8.159, 11.894], [1.045, 3.868, 6.324], [2.705, 2.752, 10.461], [9.166, 0.664, 9.12], [3.33, 0.616, 7.679], [4.938, 7.411, 9.218], [5.886, 4.634, 15.203], [4.761, 0.127, 7.14], [5.251, 2.444, 10.558], [1.443, 7.645, 17.064], [5.347, 4.935, 7.799], [3.093, 0.506, 11.993], [4.253, 4.158, 8.708], [7.808, 9.71, 13.969], [7.31, 9.97, 7.356], [1.36, 6.372, 10.118], [9.554, 8.147, 11.425], [4.71, 5.647, 6.483], [8.68, 3.583, 10.43], [0.608, 2.029, 8.129], [0.932, 1.259, 5.619], [1.07, 0.647, 10.332], [3.703, 7.352, 8.161], [4.186, 4.797, 11.236], [5.804, 9.42, 7.424], [7.531, 3.113, 11.416], [9.449, 5.451, 12.441], [8.168, 1.87, 6.974], [10.479, 1.5, 9.53], [9.794, 10.191, 6.851], [9.077, 1.452, 13.19], [6.879, 0.67, 11.897], [2.804, 6.798, 12.363], [0.265, 6.257, 5.73], [1.03, 7.616, 7.803], [5.348, 8.243, 6.356], [2.071, 10.156, 7.273], [5.714, 8.797, 8.928], [7.937, 3.423, 7.347], [10.012, 2.674, 10.516], [8.584, 0.428, 7.598], [2.616, 1.109, 10.592], [4.103, 3.547, 10.222], [1.366, 6.713, 11.715], [6.418, 3.913, 7.17], [10.377, 4.962, 6.637], [2.784, 7.264, 5.746], [4.718, 7.338, 10.805], [8.86, 6.996, 12.401], [9.041, 4.256, 13.473], [6.387, 5.604, 18.06], [0.256, 6.779, 8.968], [6.272, 2.18, 11.804], [8.961, 9.621, 11.656], [2.973, 2.084, 7.05], [9.633, 7.659, 9.82], [0.846, 8.879, 5.403], [0.56, 5.592, 12.561], [8.918, 4.305, 6.392], [9.469, 2.77, 14.092], [3.513, 0.389, 24.533], [10.133, 7.386, 23.069], [5.999, 2.137, 22.769], [7.34, 9.974, 15.901], [5.996, 5.636, 22.776], [4.595, 7.3, 20.997], [7.423, 0.219, 20.506], [4.551, 4.328, 20.312], [3.918, 6.567, 18.545], [1.088, 9.687, 15.24], [0.747, 9.135, 22.777], [9.083, 4.178, 17.87], [0.745, 5.637, 22.782], [0.804, 9.338, 20.031], [6.332, 2.974, 16.996], [2.22, 2.137, 24.161], [5.81, 7.476, 18.227], [8.761, 3.885, 24.538], [8.722, 2.142, 22.573], [3.95, 6.554, 15.724], [9.989, 0.256, 20.95], [3.475, 2.144, 22.577], [9.524, 1.899, 18.641], [10.132, 3.887, 23.066], [3.064, 2.078, 20.447], [1.364, 9.951, 18.108], [0.582, 3.633, 19.09], [8.697, 1.929, 20.467], [5.997, 9.136, 22.774], [4.913, 9.446, 18.823], [9.88, 3.56, 20.78], [3.473, 9.135, 22.58], [3.511, 3.886, 24.535], [8.719, 5.636, 22.581], [2.219, 5.635, 24.166], [3.808, 9.094, 20.497], [7.257, 0.641, 17.685], [5.932, 0.746, 19.225], [2.218, 9.135, 24.164], [8.465, 8.934, 20.41], [8.761, 0.389, 24.528], [8.76, 7.386, 24.539], [7.468, 9.135, 24.162], [7.101, 7.841, 19.644], [10.136, 0.387, 23.06], [6.32, 3.885, 24.587], [3.47, 5.636, 22.579], [7.47, 2.137, 24.158], [3.51, 7.386, 24.534], [4.885, 0.387, 23.063], [6.322, 0.388, 24.587], [1.07, 3.885, 24.593], [3.063, 5.767, 20.366], [7.468, 5.635, 24.164], [6.404, 8.393, 16.608], [5.234, 2.676, 15.122], [1.072, 0.388, 24.587], [1.07, 7.388, 24.597], [6.32, 7.387, 24.59], [2.328, 0.06, 20.616], [4.762, 0.482, 20.983], [9.283, 7.844, 16.268], [4.882, 3.886, 23.062], [8.722, 9.133, 22.579], [2.197, 7.875, 20.228], [10.07, 7.82, 20.961], [0.748, 2.138, 22.774], [4.882, 7.384, 23.063], [3.581, 4.252, 17.174], [5.184, 4.074, 18.349], [3.553, 4.207, 14.428], [1.61, 5.414, 18.717], [3.309, 1.961, 15.612], [2.075, 3.94, 20.694], [1.459, 5.296, 15.766], [1.599, 1.981, 19.206], [8.17, 2.469, 17.374], [8.703, 2.639, 15.536], [4.393, 2.036, 18.881], [9.662, 9.097, 18.754], [4.711, 9.17, 13.977], [1.024, 3.056, 17.032], [2.571, 0.786, 17.159], [5.616, 2.599, 13.188], [9.043, 6.031, 17.064], [7.083, 2.617, 19.399], [2.541, 6.198, 17.093], [0.044, 9.205, 16.748], [9.274, 0.029, 16.33], [0.598, 2.822, 14.291], [2.035, 10.282, 13.572], [6.024, 0.846, 15.346], [5.066, 6.223, 13.296], [1.937, 3.485, 15.518]]}, "structure_after_r2SCAN": {"cell_angstrom": [10.5, 10.5, 30.0], "elements": "Si Si O O Si O O Si O Si Si Si O O O O Si Si O O O O Si O O O O O Si O Si O O O O O Si O Si O Si O O O O O O O O O Si O Si Si Si Si O Si O O O O O Si Si O O O O O O Si O Hf O Hf O O O O O O O O O Hf O Hf Hf O O O O O O Hf Hf O Hf Hf O O O O O O Hf Hf O Hf Hf Hf O O Hf O Hf O O Hf O Hf O O Hf Hf O Hf O O O O O O Hf O O O O Hf O Hf O O O O O O Ta O O O Hg O Hg O Hg O Ta Ta O O Hg O O Ta", "tags": "0110000100011010001011010101101001010110101110000001011100011110110101012221211111212112122112121111211222211121222122222222121122211122112211111111111111111111111111", "positions_angstrom": [[4.136, 7.156, 6.602], [8.199, 0.19, 12.643], [9.124, 5.09, 10.874], [8.192, 3.64, 8.921], [0.783, 10.255, 6.254], [3.46, 0.611, 9.287], [5.888, 6.121, 8.821], [4.245, 6.314, 11.875], [10.328, 5.417, 8.199], [1.398, 2.364, 6.748], [1.23, 7.497, 6.174], [4.766, 5.637, 14.563], [0.647, 8.192, 11.887], [1.045, 3.868, 6.324], [2.685, 2.796, 10.436], [9.166, 0.664, 9.12], [3.33, 0.616, 7.679], [4.938, 7.411, 9.218], [5.986, 4.786, 15.128], [4.761, 0.127, 7.14], [5.208, 2.494, 10.658], [1.594, 7.655, 16.944], [5.347, 4.935, 7.799], [3.2, 0.582, 11.931], [4.253, 4.158, 8.708], [7.764, 9.93, 13.981], [7.31, 9.97, 7.356], [1.369, 6.386, 10.124], [9.577, 8.18, 11.404], [4.71, 5.647, 6.483], [8.696, 3.623, 10.416], [0.608, 2.029, 8.129], [0.932, 1.259, 5.619], [1.073, 0.676, 10.354], [3.703, 7.352, 8.161], [4.173, 4.847, 11.236], [5.804, 9.42, 7.424], [7.521, 3.204, 11.407], [9.446, 5.509, 12.397], [8.168, 1.87, 6.974], [10.474, 1.51, 9.528], [9.794, 10.191, 6.851], [9.11, 1.521, 13.049], [6.938, 0.703, 11.753], [2.808, 6.81, 12.4], [0.265, 6.257, 5.73], [1.03, 7.616, 7.803], [5.348, 8.243, 6.356], [2.071, 10.156, 7.273], [5.714, 8.797, 8.928], [7.937, 3.423, 7.347], [10.011, 2.698, 10.509], [8.584, 0.428, 7.598], [2.618, 1.154, 10.556], [4.084, 3.59, 10.227], [1.376, 6.745, 11.713], [6.418, 3.913, 7.17], [10.377, 4.962, 6.637], [2.784, 7.264, 5.746], [4.661, 7.405, 10.781], [8.861, 7.047, 12.386], [9.007, 4.322, 13.42], [6.674, 5.559, 18.045], [0.256, 6.779, 8.968], [6.326, 2.2, 11.791], [8.983, 9.641, 11.667], [2.973, 2.084, 7.05], [9.646, 7.68, 9.813], [0.846, 8.879, 5.403], [0.554, 5.632, 12.556], [8.918, 4.305, 6.392], [9.483, 2.828, 13.946], [3.796, 0.541, 24.303], [10.416, 7.538, 22.84], [6.282, 2.289, 22.54], [7.732, 9.782, 15.941], [6.279, 5.788, 22.547], [4.926, 7.438, 20.671], [7.643, 0.313, 20.164], [4.713, 4.289, 20.206], [4.172, 6.375, 18.406], [1.542, 9.603, 15.182], [1.03, 9.287, 22.547], [9.237, 4.375, 17.601], [1.028, 5.789, 22.553], [1.078, 9.452, 19.851], [6.377, 2.938, 16.794], [2.503, 2.289, 23.932], [6.084, 7.387, 18.489], [9.044, 4.037, 24.308], [9.005, 2.294, 22.344], [4.132, 6.853, 15.55], [10.227, 0.412, 20.708], [3.758, 2.296, 22.348], [9.72, 2.074, 18.428], [10.415, 4.039, 22.836], [3.313, 2.232, 20.253], [1.684, 10.014, 17.946], [0.75, 3.719, 18.898], [8.9, 2.02, 20.274], [6.28, 9.288, 22.544], [5.207, 9.472, 18.653], [10.066, 3.675, 20.539], [3.756, 9.287, 22.351], [3.794, 4.038, 24.306], [9.002, 5.788, 22.351], [2.502, 5.787, 23.936], [4.061, 9.263, 20.315], [7.579, 0.729, 17.401], [6.146, 0.813, 18.887], [2.501, 9.287, 23.935], [8.747, 9.061, 20.241], [9.044, 0.541, 24.298], [9.043, 7.538, 24.31], [7.751, 9.287, 23.932], [7.499, 7.708, 19.748], [10.419, 0.539, 22.831], [6.603, 4.037, 24.357], [3.753, 5.788, 22.35], [7.752, 2.289, 23.928], [3.793, 7.538, 24.304], [5.168, 0.539, 22.833], [6.605, 0.54, 24.357], [1.353, 4.037, 24.363], [3.237, 5.857, 20.246], [7.75, 5.787, 23.934], [6.761, 8.23, 16.819], [5.222, 2.869, 15.087], [1.356, 0.54, 24.358], [1.353, 7.54, 24.367], [6.602, 7.539, 24.36], [2.572, 0.208, 20.422], [5.033, 0.642, 20.719], [9.314, 8.101, 16.094], [5.165, 4.038, 22.832], [9.005, 9.285, 22.349], [2.492, 7.975, 20.01], [10.378, 7.967, 20.74], [1.031, 2.29, 22.544], [5.165, 7.536, 22.834], [3.796, 4.305, 16.893], [5.324, 4.152, 18.219], [3.719, 4.364, 14.261], [1.744, 5.517, 18.539], [3.313, 2.09, 15.316], [2.236, 4.063, 20.5], [1.689, 5.449, 15.529], [1.879, 2.136, 18.931], [8.318, 2.691, 17.25], [8.757, 2.652, 15.394], [4.586, 2.111, 18.63], [9.923, 9.221, 18.542], [4.706, 8.936, 15.46], [1.129, 3.238, 16.777], [2.767, 0.98, 17.004], [5.853, 2.46, 13.31], [9.091, 6.236, 16.828], [7.278, 2.725, 19.131], [2.653, 6.184, 17.005], [0.318, 9.288, 16.628], [9.647, 0.078, 16.035], [0.621, 2.927, 14.071], [2.244, 10.378, 13.51], [5.583, 0.243, 15.675], [5.19, 6.367, 13.172], [1.982, 3.593, 15.235]]}, "run_times": ["melt and quench of 2 cells with the learned potential PET-MAD, 64 runs (166 atoms): 2,967 to 5,848 s each on 4 vCPUs (AMD EPYC, Intel Xeon).", "r²SCAN relaxation, 120 runs (166 atoms): 178 to 1,209 s each on 16 vCPUs (AMD EPYC, Intel Xeon).", "HSE06 single point, 3 runs (166 atoms): 631 to 930 s each on 16 vCPUs (AMD EPYC, Intel Xeon)."]}